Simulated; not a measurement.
{"formula": "CsLiCdP2O7", "space_group": "Pmc2_1", "property": "surface energy and band edges", "of": {"face": "(2 1 0)", "termination": "half a plane of O, with half a plane of Cs2Li4O4 at 0.24 Å, half a plane of O at 0.49 Å and O at 0.78 Å beneath it as cut"}, "method": {"name": "r²SCAN on a slab, with HSE06 for the band edges that are marked so", "program": "dft", "known_error": "In our tests on ten faces, ionisation energies were on average 0.4 eV off in HSE06 and 0.8 in r²SCAN, and up to 1.1 and 1.7 too low (MgO), and seven faces' affinities 0.3 and 0.4 eV off on average, and up to 0.9 and 1.2; the surface energy is untested."}, "notes": ["The cut parts groups that share a corner in the crystal, and leaves the bridging O on only one of them. Such a face may bond again in a way that wasn't found, and lie much lower.", "The band edges are the crystal's own, and leave out the face's states in the gap.", "The cut isn't flat, but goes round some atoms.", "The cut breaks 13.6 Cs–O (3.13 to 3.76 Å), 3.4 Cd–O (2.21 to 2.46 Å), 2.3 Li–O (1.91 to 1.95 Å) and 1.1 P–O (1.62 Å) bonds per nm², for the two new faces together.", "The slab is bare and stoichiometric. A learned potential (PET-OMat) chose its cut and starting positions, from which r²SCAN relaxed it, with its middle held. A reconstruction may have been missed.", "The remaining notes are on the crystal's structure and ground state.", "The gap in r²SCAN is typically 20 to 30% too narrow, by our tests."], "caution": "Some of these results are doubtful; see the notes after them.", "structure": {"cell": {"a": 12.69, "b": 5.341, "c": 10.612}, "sites": [["Cs", "2a", 0, 0.0204, 0], ["Cs", "2b", 0.5, 0.4758, 0.2561], ["Li", "4c", 0.25, 0.479, 0.0134], ["Cd", "4c", 0.249, 0.0845, 0.7238], ["P", "4c", 0.1178, 0.4683, 0.2558], ["P", "4c", 0.3817, 0.0122, 0.498], ["O", "2a", 0, 0.4534, 0.8007], ["O", "2b", 0.5, 0.0637, 0.0414], ["O", "4c", 0.1202, 0.1848, 0.2571], ["O", "4c", 0.1379, 0.4106, 0.6278], ["O", "4c", 0.1894, 0.4064, 0.8527], ["O", "4c", 0.3123, 0.1735, 0.0694], ["O", "4c", 0.3594, 0.2746, 0.5469], ["O", "4c", 0.379, 0.0144, 0.8558]], "relaxed_in": "r²SCAN", "starting_structure": "a calculated one from the Materials Cloud three-dimensional crystals database, as copied in the data set Massive Atomic Diversity", "slab": {"atoms": 240, "thickness_A": 20.4, "surface_cell": {"a": 10.61, "b": 16.59, "gamma": 90.0}}}, "values": {"surface_energy_J_per_m2": 0.66, "ionisation_energy_eV": 6.9, "electron_affinity_eV": 2.42, "ionisation_energy_hse06_eV": 7.72, "electron_affinity_hse06_eV": 2.09, "gap_at_face_eV": 2.74, "filled_surface_states_above_valence_top_eV": 1.33, "empty_surface_states_below_conduction_bottom_eV": 0.42, "tensile_surface_stress_averaged_over_directions_N_per_m": -0.3, "outer_atoms_move_out_from_slab_middle_A": {"O": 0.05}}, "ground_state": {"method": "r²SCAN", "program": "dft", "energy_above_hull_meV_per_atom": 0, "magnetic_order": "none"}, "notes_on_the_results": {"notes": ["The face's states suggest that broken P–O bonds are left dangling, and a face that rebonds can have a far lower energy and other band edges.", "Another cut of this face gives 0.66 J/m²."]}, "run_times": {"this_property": ["The learned potential PET-OMat, first guess at the structure, which DFT may not use (48 atoms): 17 s on 4 vCPUs (AMD EPYC).", "The learned potential PET-OMat, screening and relaxations of candidate slabs, 8 runs: from 11 s (at most 128 atoms) to 24 min (at most 200 atoms, 9 faces) on 16 vCPUs, summing to 63 min.", "r²SCAN relaxation in a fixed cell, 8 runs (cell with vacuum): from 95 s (144 atoms, 2 k-points, 10 steps) to 7.9 min (240 atoms, 4 k-points, 10 steps) on 16 vCPUs, summing to 27 min.", "r²SCAN single point, 26 runs: from 20 s (48 atoms, 24 k-points) to 16 min (240 atoms, 22 k-points, cell with vacuum) on 16 vCPUs, summing to 75 min.", "r²SCAN single point, 3 runs (48 atoms, 20 k-points): 37 to 67 s each on 4 vCPUs, summing to 2.4 min.", "r²SCAN single point with band energies, 4 runs (240 atoms, 4 k-points, bands at 12 k-points, cell with vacuum): 5.7 to 8.1 min each on 16 vCPUs (AMD EPYC), summing to 28 min.", "r²SCAN single point with band energies, 2 runs (48 atoms, bands at 1 k-point): 23 s (8 k-points) and 31 s (12 k-points) on 4 vCPUs (AMD EPYC).", "HSE06 single point with band energies (48 atoms, 8 k-points, bands at 1 k-point): 31 s on 32 vCPUs (AMD EPYC).", "HSE06 single point, 4 runs (144 atoms, 2 k-points, cell with vacuum): 2.9 to 5.2 min each on 16 vCPUs, summing to 17 min.", "Together these used 57 vCPU-hours.", "These runs were for 9 cuts of its faces together."]}}